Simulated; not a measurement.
{"formula": "YPd5Ge", "space_group": "P4/mmm", "property": "orbital make-up of the electronic states", "method": {"name": "r²SCAN, with Löwdin's projections of the states", "program": "our DFT code", "known_error": "In our tests on 61 crystals, our DFT code and VASP agreed within 0.05 eV on a centre and 1 point on a share nine times in ten, but another choice of orbitals often changes a share by 10 to 60% of itself, and typically moves a centre by 0.1 eV, or by 0.3 for an early metal's d and 0.7 for a metal's p."}, "notes": ["Our DFT code projects the states on free atoms' orbitals, made orthogonal by Löwdin's method, and our own script averages over energy, so counts and shares are approximate.", "A shell's centre is the mean energy of the middle 80% of its filled states, over all its element's atoms, and its marks are the means around their 10% and 90% points. Its count includes its share of the bonds, so a formally empty shell has one too.", "Energies are from the Fermi level, and states are counted down to −12 eV, or −17 for Y 4d, Ge 4s and Ge 4p. A shell may have gaps between its marks, so its centre is a mean and needn't be a level. Weight in a distant band can pull a mark far out, and the centre too.", "Densities of states are of both spins, and are converged to about 5%, except beside narrow peaks and in dips. Those at the Fermi level are averaged over about 0.1 eV, so beside a steep edge they take in its tail.", "The rest of the states lies in shells that aren't named, such as most elements' outer s, or in no orbital, as between the atoms. Most metals' empty p shells aren't projected on, so their neighbours' counts and shares take in part of that weight.", "The d shell of Y is wide enough to take in part of the neighbours' states, so its weight in the filled states and at the Fermi level can be too high."], "structure": {"cell": {"a": 4.05, "c": 7.16}, "sites": [["Y", "1a", 0, 0, 0], ["Pd", "1c", 0.5, 0.5, 0], ["Pd", "4i", 0, 0.5, 0.2944], ["Ge", "1d", 0.5, 0.5, 0.5]], "relaxed_in": "r²SCAN", "starting_structure": "a calculated one from the Alexandria database"}, "values": {"filled_shells": {"Y 4d": {"electrons_per_atom": 2.0, "centre_eV": -2.84, "lower_mark_eV": -4.7, "upper_mark_eV": -0.7}, "Pd 4d": {"electrons_per_atom": 9.3, "centre_eV": -3.0, "lower_mark_eV": -4.6, "upper_mark_eV": -1.5}, "Ge 4s": {"electrons_per_atom": 1.4, "centre_eV": -9.52, "lower_mark_eV": -10.4, "upper_mark_eV": -3.2}, "Ge 4p": {"electrons_per_atom": 2.7, "centre_eV": -4.03, "lower_mark_eV": -5.6, "upper_mark_eV": -1.0}}, "states_at_the_fermi_level_per_eV_per_atom": 0.14, "mean_states_per_eV_per_atom_in_ranges_from_the_fermi_level": {"−1.5 to 0 eV": 0.6, "−0.3 to 0 eV": 0.17, "0 to 0.3 eV": 0.15, "0 to 1.5 eV": 0.24}, "shares_at_the_fermi_level_percent": {"Pd 4d": 27, "Y 4d": 14, "Ge 4p": 14, "Ge 4s": 5, "the rest": 39}, "states_at_the_fermi_level_per_eV_per_atom_of_its_element": {"Y 4d": 0.14, "Pd 4d": 0.054, "Ge 4s": 0.048, "Ge 4p": 0.14}}, "ground_state": {"method": "r²SCAN", "program": "our DFT code", "energy_above_hull_meV_per_atom": 0, "magnetic_order": "none"}, "notes_on_the_results": {"notes": ["Within 1.5 eV of the Fermi level the density of states, per eV and atom and averaged over about 0.1 eV, is highest (1.24) at the lower end of that range. Within 1.5 eV of the Fermi level it is lowest (0.14) at the Fermi level."]}, "run_times": {"this_property": ["Our DFT code, r²SCAN single point with density of states (7 atoms, 405 k-points, 2,304-point k-mesh for the density of states): 40 s on 4 vCPUs (AMD EPYC)."]}}